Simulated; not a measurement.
{"material": "amorphous Si₈₇Zr₁₃ oxynitride with 44% N", "family": "silicate glasses and oxynitrides", "design": {"base": "Si", "second": "Zr", "second_percent": 13, "third": null, "third_percent": 0, "fourth": null, "fourth_percent": 0, "nitrogen": 44}, "nominal_atomic_percent": {"N": 27.33, "O": 34.78, "Si": 32.96, "Zr": 4.93}, "method": "One cell of this glass, which learned potentials quenched from the melt and DFT then relaxed. One cell's values scatter about the glass's. Springs kept the hot anions from pairing. So fast a quench leaves more disorder than a real glass has, and the composition may really crystallise or unmix. VASP then calculated the cells in r²SCAN+rVV10 at one k-point, without spin. A cell counts as relaxed if no force is over 0.15 eV/Å. A learned potential proposes how the ions follow a strain or a field, and directions in which it slides are pinned. That can leave one cell's modulus a fifth too high. The moduli are Voigt's averages, an upper bound. Neighbours are counted within 1.32 times the cation's usual distance to its three nearest anions, and their means are over the cations. The mean bond length averages each kind of bond's median. The formation energy is from the elements' crystals and molecules, whose runs had their own cutoff and k-meshes, with no correction. The electrons' responses are plain r²SCAN's. The spectrum is of independent electrons on a finer mesh, with the empty bands raised by HSE06's shift. Tauc's line is fitted where α is 30,000 to 200,000 per cm, and no gap is given where it ends well below the cells' lowest transitions. The index is at 633 nm, from ε∞ in a finite field, with that spectrum's dispersion.", "check_against_measurements": {"summary": "Against measurements on dense films and bulk glasses of oxides and oxynitrides, this method's mean error, and its root-mean-square error in a change, were: density 1% low and 5% (45 cases); Young's modulus 18% low and 21% (29 cases); index 1% high and 3% (34 cases); dielectric constant κ 3% low and 37% (76 cases); Tauc gap 13% low and 23% (31 cases, and 1 with no value). Over amorphous materials of all sorts, they were 1% high and 2% for 50 bond lengths, and 1% high and 13% for 53 coordination numbers. No formation energy or thermal conductivity was compared.", "properties": {"density": {"bar": "met", "least_change_taken_as_resolved": "12%"}, "Young's modulus": {"bar": "missed, with an error in a change of 21% (23% among films), against a bar of 11% and 64% for predicting no change", "least_change_taken_as_resolved": "26%"}, "refractive index": {"bar": "missed, with an error in a change of 4.1% among films, against a bar of 3.5% and 19% for predicting no change", "least_change_taken_as_resolved": "7%"}, "dielectric constant κ": {"bar": "missed, with an error in a change of 37% (45% among films), against a bar of 15% and 90% for predicting no change", "least_change_taken_as_resolved": "45%"}, "Tauc gap": {"bar": "missed, with an error in a change of 23%, against a bar of 9% and 39% for predicting no change", "least_change_taken_as_resolved": "26%"}, "mean bond length": {"bar": "missed, with an error in a change of 2.7% among films, against a bar of 2% and 22% for predicting no change", "least_change_taken_as_resolved": "4%"}, "mean coordination number": {"bar": "missed, with an error in a change of 13% (15% among films), against a bar of 10% and 69% for predicting no change", "least_change_taken_as_resolved": "17%"}}}, "atoms_in_the_cell": {"N": 28, "O": 36, "Si": 34, "Zr": 5}, "density_g_per_cm3": 2.967, "youngs_modulus_gpa": 122.629, "mean_coordination": 4.154, "mean_bond_length_angstrom": 1.753, "formation_energy_ev_per_atom": -2.109, "bulk_modulus_gpa": 81.336, "shear_modulus_gpa": 49.102, "failures": [], "structure_from_the_learned_potential": {"cubic_cell_side_angstrom": 11.017, "positions_angstrom": {"N": [[3.496, 6.026, 1.982], [8.709, 4.987, 3.225], [2.748, 4.375, 9.743], [8.153, 10.207, 9.544], [6.096, 8.727, 5.288], [4.096, 8.41, 0.321], [0.036, 8.647, 3.635], [1.114, 2.279, 5.137], [4.821, 1.445, 5.27], [10.418, 8.725, 8.795], [4.012, 2.066, 0.192], [1.48, 1.895, 10.271], [3.341, 4.217, 3.651], [6.142, 6.074, 9.02], [7.81, 8.185, 7.527], [10.125, 4.589, 0.872], [7.523, 3.85, 7.844], [8.079, 7.541, 10.39], [4.163, 2.284, 8.469], [8.701, 9.735, 5.331], [0.699, 5.64, 2.911], [3.226, 7.125, 8.835], [10.549, 8.064, 6.395], [9.014, 6.203, 8.309], [10.923, 0.159, 9.773], [10.956, 2.168, 7.78], [6.958, 0.39, 4.0], [9.464, 1.456, 5.279]], "O": [[4.67, 10.798, 1.74], [1.997, 3.774, 1.274], [0.005, 0.483, 3.4], [1.906, 8.116, 2.136], [6.114, 0.932, 9.31], [10.825, 10.724, 6.88], [2.77, 1.354, 2.625], [1.874, 9.012, 7.437], [8.142, 4.709, 10.344], [1.955, 6.698, 0.119], [3.111, 10.078, 4.11], [6.997, 5.991, 5.351], [8.968, 7.277, 4.427], [5.438, 8.63, 2.675], [6.677, 10.639, 7.137], [7.853, 3.149, 1.443], [2.434, 0.955, 6.92], [10.546, 3.087, 3.133], [6.623, 9.625, 0.63], [5.046, 7.133, 6.86], [0.512, 5.95, 9.3], [1.524, 10.664, 1.018], [5.181, 2.091, 2.717], [10.498, 7.277, 1.223], [8.581, 1.076, 7.836], [9.598, 2.481, 10.289], [2.195, 3.558, 7.128], [9.302, 4.969, 5.868], [2.375, 10.028, 9.708], [4.264, 9.748, 8.019], [4.301, 4.855, 7.639], [5.994, 4.889, 2.566], [7.04, 3.095, 4.085], [5.96, 3.487, 10.122], [9.458, 9.521, 0.399], [4.734, 6.486, 4.333]], "Si": [[4.14, 1.319, 1.714], [0.311, 9.259, 7.385], [0.442, 7.378, 2.526], [1.367, 2.208, 6.807], [7.479, 7.106, 8.889], [10.316, 4.611, 2.557], [5.746, 7.065, 5.423], [7.387, 0.229, 8.536], [2.25, 4.911, 2.441], [5.108, 2.151, 9.849], [10.918, 1.846, 9.533], [8.927, 3.597, 0.267], [7.283, 9.279, 6.332], [3.05, 7.411, 1.089], [9.918, 1.077, 6.936], [2.524, 3.091, 10.913], [4.636, 6.341, 8.175], [8.476, 5.793, 4.691], [7.363, 4.019, 2.764], [10.808, 1.878, 4.182], [2.089, 6.03, 9.683], [6.047, 1.814, 4.106], [8.432, 0.237, 4.689], [3.003, 8.934, 8.633], [9.917, 8.5, 4.865], [5.157, 9.253, 1.196], [8.646, 4.87, 7.329], [1.468, 0.103, 10.508], [3.336, 3.74, 8.255], [4.548, 5.399, 3.154], [6.878, 4.488, 9.253], [7.927, 9.134, 10.902], [9.83, 9.949, 9.862], [9.499, 7.747, 7.689]], "Zr": [[4.333, 0.611, 7.248], [5.092, 9.993, 3.993], [3.08, 2.341, 4.355], [9.967, 6.291, 10.62], [1.468, 10.178, 2.94]]}}, "structure_relaxed_by_dft": {"cubic_cell_side_angstrom": 11.002, "positions_angstrom": {"N": [[3.486, 6.01, 1.993], [8.694, 4.981, 3.211], [2.745, 4.38, 9.734], [8.124, 10.19, 9.548], [6.105, 8.71, 5.263], [4.093, 8.381, 0.294], [0.055, 8.65, 3.638], [1.097, 2.281, 5.113], [4.856, 1.416, 5.263], [10.409, 8.71, 8.794], [3.988, 2.067, 0.195], [1.472, 1.9, 10.251], [3.335, 4.174, 3.643], [6.133, 6.059, 9.005], [7.813, 8.173, 7.516], [10.111, 4.596, 0.862], [7.508, 3.824, 7.83], [8.067, 7.538, 10.382], [4.136, 2.286, 8.458], [8.704, 9.716, 5.321], [0.696, 5.636, 2.914], [3.212, 7.12, 8.813], [10.555, 8.052, 6.391], [8.999, 6.185, 8.299], [10.897, 0.165, 9.764], [10.946, 2.168, 7.763], [6.97, 0.362, 3.95], [9.441, 1.46, 5.273]], "O": [[4.636, 10.777, 1.713], [1.98, 3.77, 1.28], [10.949, 0.467, 3.394], [1.917, 8.118, 2.139], [6.084, 0.929, 9.264], [10.814, 10.712, 6.874], [2.743, 1.357, 2.624], [1.886, 9.03, 7.427], [8.125, 4.708, 10.326], [1.944, 6.69, 0.122], [3.101, 10.126, 4.134], [6.999, 5.984, 5.355], [8.991, 7.252, 4.419], [5.354, 8.604, 2.686], [6.67, 10.629, 7.111], [7.845, 3.139, 1.431], [2.484, 0.993, 6.831], [10.53, 3.076, 3.099], [6.623, 9.599, 0.692], [5.046, 7.145, 6.857], [0.503, 5.941, 9.284], [1.522, 10.657, 1.017], [5.173, 2.059, 2.723], [10.484, 7.278, 1.24], [8.576, 1.067, 7.839], [9.579, 2.486, 10.26], [2.177, 3.572, 7.114], [9.299, 4.957, 5.863], [2.377, 10.028, 9.699], [4.282, 9.739, 8.027], [4.292, 4.856, 7.614], [5.984, 4.879, 2.568], [7.044, 3.082, 4.075], [5.943, 3.475, 10.11], [9.436, 9.527, 0.42], [4.718, 6.45, 4.35]], "Si": [[4.115, 1.316, 1.714], [0.316, 9.247, 7.386], [0.452, 7.377, 2.54], [1.363, 2.215, 6.778], [7.472, 7.095, 8.879], [10.301, 4.607, 2.546], [5.741, 7.054, 5.418], [7.375, 0.22, 8.52], [2.241, 4.894, 2.456], [5.081, 2.148, 9.835], [10.898, 1.85, 9.509], [8.917, 3.599, 0.259], [7.29, 9.262, 6.317], [3.052, 7.394, 1.091], [9.9, 1.08, 6.921], [2.509, 3.097, 10.901], [4.631, 6.338, 8.164], [8.472, 5.778, 4.683], [7.356, 4.011, 2.752], [10.773, 1.882, 4.169], [2.081, 6.028, 9.666], [6.068, 1.793, 4.099], [8.448, 0.221, 4.647], [3.009, 8.926, 8.629], [9.918, 8.488, 4.865], [5.129, 9.235, 1.197], [8.636, 4.843, 7.32], [1.458, 0.112, 10.492], [3.322, 3.748, 8.238], [4.534, 5.373, 3.16], [6.863, 4.473, 9.238], [7.91, 9.123, 10.91], [9.809, 9.935, 9.855], [9.5, 7.723, 7.676]], "Zr": [[4.375, 0.614, 7.249], [5.097, 9.989, 4.001], [3.088, 2.295, 4.383], [9.957, 6.31, 10.612], [1.467, 10.186, 2.943]]}}, "run_times": ["melt and quench on the learned potential PET-MAD-S 1.6 (with VASP's single points, to correct its pressure), 6 runs (100 to 103 atoms): 3,022 to 6,274 s each on 4 vCPUs (AMD EPYC, Intel Xeon).", "r²SCAN+rVV10 relaxation in VASP, 6 runs (100 to 103 atoms): 251 to 525 s each on 16 vCPUs (AMD EPYC).", "r²SCAN response to a field in VASP, 4 runs (100 to 103 atoms): 1,078 to 1,780 s each on 16 vCPUs (AMD EPYC).", "r²SCAN response to a field in VASP (again, by damped steps, as the Born charges had missed their sum rule) (103 atoms): 2,366 s on 16 vCPUs (AMD EPYC).", "r²SCAN+rVV10 force constants in VASP, 4 runs (100 to 103 atoms): 485 to 649 s each on 16 vCPUs (AMD EPYC, Intel Xeon).", "r²SCAN+rVV10 elastic constants in VASP, 6 runs (100 to 103 atoms): 699 to 1,302 s each on 16 vCPUs (AMD EPYC).", "HSE06 levels in VASP, 4 runs (100 to 103 atoms): 111 to 160 s each on 16 vCPUs (AMD EPYC, Intel Xeon).", "r²SCAN optical spectrum in VASP, 4 runs (100 to 103 atoms): 401 to 679 s each on 16 vCPUs (AMD EPYC)."]}